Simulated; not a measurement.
{"formula": "Sc2NiPt2Cu", "space_group": "Ibam", "property": "electric field gradients and quadrupole couplings", "method": {"name": "r²SCAN", "program": "our DFT code", "known_error": "These runs use's own PAW data, which differ from the ground state's."}, "notes": ["The gradients are for atoms at rest. Vzz is the tensor's principal value of largest size. A coupling is the size of eQVzz/h, for the isotope's tabulated quadrupole moment Q (Stone, IAEA, INDC(NDS)-0833, 2021).", "Spin–orbit coupling is left out, which can move the gradients at and beside Pt. In our tests it moved some heavy elements' by next to nothing, and Bi's in Bi₂Se₃ by over half.", "We haven't compared a gradient at Pt with measurement, so the known error doesn't cover it."], "caution": "Some of these results are doubtful; see the notes after them.", "values": {"sites": {"Sc": {"Vzz_1e21_V_per_m2": 0.46, "asymmetry": 0.21, "isotope": "45Sc", "quadrupole_coupling_size_MHz": 2.45, "highest_NQR_line_MHz": 0.522}, "Ni": {"Vzz_1e21_V_per_m2": -0.76, "asymmetry": 0.59, "isotope": "61Ni", "quadrupole_coupling_size_MHz": 2.97, "highest_NQR_line_MHz": 1.57}, "Pt": {"Vzz_1e21_V_per_m2": -17.9, "asymmetry": 0.13, "Vzz_axis": "towards a neighbouring Sc"}, "Cu": {"Vzz_1e21_V_per_m2": -0.53, "asymmetry": 0.88, "isotope": "63Cu", "quadrupole_coupling_size_MHz": 2.82, "highest_NQR_line_MHz": 1.58}}}, "structure": {"cell": {"a": 5.345, "b": 13.662, "c": 5.348}, "sites": [["Sc", "8j", 0.2453, 0.328, 0], ["Ni", "4a", 0, 0, 0.25], ["Pt", "8j", 0.2458, 0.1281, 0], ["Cu", "4b", 0.5, 0, 0.25]], "relaxed_in": "r²SCAN", "starting_structure": "a calculated one from the Alexandria database"}, "ground_state": {"method": "r²SCAN", "program": "our DFT code", "energy_above_hull_meV_per_atom": 59, "magnetic_order": "none"}, "notes_on_the_results": {"notes": ["Among the atoms of Pt, Vzz lies along 2 different directions.", "By Löwdin's projections in our DFT code, Pt's d orbitals hold 9.09 electrons, and dxy + dx²−y² − (dxz + dyz)/2 − dz² is +0.01, with z along the axis of Vzz. These counts move charge from anions to cations, so they compare only between sites with like neighbours, and to about 0.03 electron. A positive imbalance makes Vzz more positive, but uneven p orbitals, which aren't counted, often outweigh it.", "The gradient at Pt is what is left of large parts that cancel.", "The gradient at Ni is less sure than the known error says. In our repeats of gradients over 0.3 × 10²¹ V/m² that passed our other checks, our DFT code's and VASP's sizes differed by over a quarter at 17 of 48 sites of Ni, against 4% of the sites of most other elements.", "At Sc, Ni and Cu, a coarser mesh of k-points may change the gradient by up to a quarter, or by 0.04 × 10²¹ V/m² where it is small.", "Where the asymmetry is near 1, Vzz's sign and axis say little."]}, "run_times": {"this_property": ["Our DFT code, r²SCAN single point with electric field gradients (12 atoms, 960 k-points): 90 s on 4 vCPUs (Intel Xeon).", "Our DFT code, r²SCAN single point with electric field gradients on a coarser k-mesh as a check (12 atoms, 480 k-points): 2.0 min on 4 vCPUs (Intel Xeon).", "Our DFT code, r²SCAN single point (12 atoms, 480 k-points): 25 s on 16 vCPUs (Intel Xeon).", "Together these used 21 vCPU-minutes."]}}